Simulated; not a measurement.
{"formula": "SnBi3", "space_group": "Pmmn", "property": "Mössbauer parameters", "of": {"nucleus": "119Sn"}, "method": {"name": "r²SCAN+rVV10", "program": "dft", "known_error": "In our tests its isomer shifts missed 27 measured ones by 0.12 mm/s on average, and its splittings were typically a quarter off, and too large for tin(II)."}, "notes": ["The parameters are for atoms at rest. Velocities are for the γ ray of 23.87 keV. The splitting has the sign of eQVzz, for the excited level's tabulated quadrupole moment Q of −132 mb (Stone, IAEA, INDC(NDS)-0833, 2021).", "The isomer shift is against CaSnO₃ or SnO₂, from the density at the nucleus by a straight line that is fitted to the measured shifts of 27 sites. How well it ranks similar crystals hasn't been tested.", "Spin–orbit coupling is left out, which can move the gradients at and beside Sn and Bi. In our tests it moved some heavy elements' by next to nothing, and Bi's in Bi₂Se₃ by over half."], "structure": {"origin_choice": 2, "cell": {"a": 6.276, "b": 8.856, "c": 4.811}, "sites": [["Sn", "2a", 0.25, 0.25, 0.026], ["Bi", "2b", 0.25, 0.75, 0.0394], ["Bi", "4e", 0.25, 0.0084, 0.4621]], "relaxed_in": "r²SCAN+rVV10", "starting_structure": "a calculated one from the Alexandria database"}, "values": {"sites": {"Sn": {"isomer_shift_mm_per_s": 2.57, "quadrupole_splitting_mm_per_s": -0.37, "Vzz_1e21_V_per_m2": 4.45, "asymmetry": 0.13, "Vzz_axis": "along a (towards a neighbouring Bi)"}}}, "ground_state": {"method": "r²SCAN+rVV10", "program": "dft", "energy_above_hull_meV_per_atom": 61, "magnetic_order": "none"}, "notes_on_the_results": {"notes": ["By Löwdin's projections, Sn's valence shell holds 1.64 s and 2.43 p electrons, of which the p orbital along the axis of Vzz holds 0.79 electrons, and the two across it 0.82 each on average. These counts move charge from anions to cations, so they compare only between sites with like neighbours, and to about 0.03 electron. In our tests an imbalance of under 0.2 electron followed the gradient poorly. In a few test crystals an s electron was worth about +3.6 mm/s of shift, and a p electron −0.4.", "The remaining notes are on the crystal's structure and ground state.", "Spin–orbit coupling takes the ground state's density of states at the Fermi level from 0.42 to 0.57 per eV per atom."]}, "run_times": {"this_property": ["r²SCAN+rVV10 single point with electric field gradients, 2 runs (8 atoms): 29 s (1,512 k-points) and 31 s (700 k-points) on 16 vCPUs (Intel Xeon).", "r²SCAN+rVV10 single point (8 atoms, 336 k-points): 13 s on 16 vCPUs (Intel Xeon).", "Together these used 19 vCPU-minutes."]}}